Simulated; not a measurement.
{"material": "amorphous SiO₂/largely crystalline HfO₂ with an oxide layer of 75% Pm and 25% W", "family": "dipole layers between amorphous silica and largely crystalline hafnia", "design": {"dopant": "W", "codopant": "Pm", "share": 75}, "added_cations_1e14_per_cm2": {"Pm": 5.44, "W": 1.81}, "method": "Learned potentials made this structure. NEP89 quenched the two films, and PET-MAD relaxed them, and then, with every mass set to 25 u, melted the middle of the stack at 5000 K, held it at 3200 K for 4.5 ps, cooled it to 1400 K in 9 ps and then to 100 K, and relaxed it. r²SCAN in our DFT code at 500 eV (PAW, Γ point, dipole correction) then relaxed it for up to 12 steps, towards 0.12 eV/Å. Atoms tagged 0 stayed where the potentials put them, and those tagged 2 moved as one body. The undoped stacks' and crystalline oxides' values were calculated beforehand in our DFT code, with the same PAW files. A threshold shift is the vacuum step of a blank, which is the same stack with a layer of HfO₂, less this stack's. The learned potential is poor for open 4f shells, so it melted La in place of Pm, and only the DFT relaxation tells the two apart. There Pm is trivalent, with its 4f electrons held in the core, so their levels are left out of the gap.", "check_against_measurements": "This method missed its check: for six elements, differences between mean shifts were 0.32 V off, where 0.25 was allowed and predicting no change gives 0.44. That supports a large change's direction, and not its size. The other quantities are unchecked. No measured shift was compared for Pm. No measured shift was compared for W.", "limits": "There is no silicon channel, gate metal or fixed charge, and the layer was put at the interface by hand. The potentials have no explicit long-range electrostatics. PET-MAD's energies favour large dipoles more than r²SCAN's do, so it probably exaggerates differences between layers. The slab's free faces can set its gap. The melt's height is fixed by an assumed volume for each oxide, which the added thickness mostly repeats.", "note": "This is one small glass. Its step scatters from glass to glass by 0.6 to 1.2 V, depending on the layer, so only the mean of many is a prediction. A state's shares are as our DFT code divides it among the atoms, and another division would give other shares.", "caution": "Some of these results are doubtful; see the notes after them.", "zero_of_the_shifts": "The blank only adds HfO₂ to HfO₂, which should shift nothing, yet its vacuum step lies 0.26 ± 0.05 V from that of the stack with no layer, for an unknown cause. So the zero of these shifts is unsure by about that much, and those from the blank were mostly more negative than the measured ones.", "threshold_shift_of_all_cells_V": {"mean": -0.418, "standard_error": 0.075, "cells": 128, "mean_from_the_stack_with_no_layer": -0.153}, "r2SCAN": {"vacuum_step_hafnia_less_silica_eV": -1.589, "slab_gap_eV": 3.063, "highest_filled_state_shares": {"O": 0.94, "Si": 0.0, "Hf": 0.06, "W": 0.0, "Pm": 0.0}, "lowest_empty_state_shares": {"O": 0.38, "Si": 0.01, "Hf": 0.03, "W": 0.55, "Pm": 0.02}, "threshold_shift_V": -0.307, "largest_force_left_eV_per_angstrom": 0.116, "dopants": {"Pm": {"effective_coordination_number": 4.87, "oxygen_bond_angstrom": 2.336, "share_of_its_oxygens_on_Si": 0.41, "share_of_its_oxygens_on_Hf": 0.48}, "W": {"effective_coordination_number": 4.83, "oxygen_bond_angstrom": 1.863, "share_of_its_oxygens_on_Si": 0.09, "share_of_its_oxygens_on_Hf": 0.55}}, "Si_O_Si_bridges": 43, "oxygens_on_one_Si": 10, "O_O_bonds": 0}, "structure_from_the_learned_potentials": {"cell_angstrom": [10.5, 10.5, 30.0], "elements": "O O O O Si Si O Si Si Si Si O O Si O O O O Si O O O Si O O O Si Si O Si Si Si Si O O O O Si O O O Si O Si O O O O Si O O O O O O Si Si O Si O O O O O Si O O O O Si O O Hf O O O O O O O O O O O O O O Hf O Hf O Hf O O Hf O O O O O Hf Hf O Hf O O O O O Hf O Hf Hf Hf O Hf O Hf O Hf O O O O O O Hf Hf Hf O Hf O O O Hf Hf Hf O O O O Hf Hf O O W O O O O Pm Pm O Pm Pm O O O W O O O Pm O Pm O O", "tags": "11100110101111110100100100100100010101110111101110000011010011101010010111211112112221122211221212112121222222211222121212121112221211212112111211111111111111111111111", "positions_angstrom": [[1.049, 3.993, 11.102], [0.227, 6.915, 13.146], [9.382, 4.599, 13.642], [1.158, 9.436, 7.423], [10.282, 9.322, 8.229], [7.448, 7.545, 11.778], [4.297, 1.096, 13.05], [3.871, 9.848, 6.737], [1.987, 4.152, 12.394], [7.702, 5.45, 6.689], [3.747, 0.201, 9.683], [4.238, 6.938, 10.975], [0.828, 6.47, 10.557], [9.384, 6.235, 13.766], [8.726, 8.24, 11.054], [10.347, 3.421, 15.893], [6.388, 6.367, 6.49], [4.301, 9.585, 10.772], [8.786, 3.986, 9.082], [4.925, 8.612, 6.567], [10.258, 4.621, 8.978], [4.45, 1.598, 9.059], [5.206, 7.167, 7.25], [1.736, 1.021, 13.24], [5.641, 7.363, 8.815], [8.546, 9.056, 5.649], [3.821, 8.318, 11.717], [4.771, 2.083, 7.546], [7.656, 3.997, 5.954], [0.997, 5.033, 9.834], [1.164, 9.407, 5.811], [3.706, 4.853, 8.146], [9.131, 0.048, 6.052], [4.835, 4.955, 9.364], [3.899, 6.18, 7.21], [8.248, 3.642, 10.518], [9.299, 10.493, 7.682], [10.33, 3.46, 14.32], [10.199, 10.1, 12.406], [6.432, 8.657, 12.27], [9.624, 7.906, 7.769], [2.94, 1.476, 12.239], [1.342, 3.793, 13.821], [0.187, 0.631, 13.525], [4.069, 8.166, 13.32], [0.422, 7.996, 5.403], [2.688, 0.92, 10.74], [6.763, 6.334, 10.9], [5.408, 6.344, 10.028], [3.931, 3.467, 7.314], [6.352, 2.299, 7.413], [4.395, 0.877, 6.502], [0.125, 0.099, 5.346], [2.744, 9.601, 5.553], [6.14, 6.916, 14.899], [4.984, 2.014, 14.31], [9.46, 7.758, 6.133], [2.158, 8.301, 11.755], [7.792, 2.586, 6.76], [8.871, 6.288, 5.913], [8.18, 9.737, 14.336], [9.864, 2.094, 13.449], [8.089, 6.718, 13.013], [8.246, 1.367, 5.77], [9.387, 9.717, 11.004], [8.867, 2.793, 7.971], [5.885, 5.671, 20.898], [2.251, 5.004, 8.844], [7.91, 5.144, 8.294], [1.372, 6.929, 12.002], [3.472, 9.816, 8.325], [10.488, 9.56, 9.808], [10.144, 4.445, 20.584], [9.227, 6.581, 15.361], [1.54, 9.432, 24.651], [8.435, 5.686, 20.994], [3.583, 8.034, 19.061], [7.3, 10.119, 18.655], [3.694, 2.928, 17.799], [6.783, 5.934, 24.654], [2.82, 9.419, 21.09], [1.275, 7.164, 18.386], [1.855, 7.682, 22.835], [9.598, 9.437, 24.602], [9.594, 5.941, 24.609], [4.499, 8.142, 16.619], [5.884, 4.074, 19.124], [5.635, 0.684, 24.223], [4.385, 4.192, 22.641], [8.227, 5.938, 23.132], [8.11, 9.307, 21.03], [4.889, 7.382, 20.607], [4.385, 0.684, 22.636], [7.11, 4.186, 22.838], [1.701, 7.649, 20.342], [7.109, 0.686, 22.838], [3.229, 6.149, 20.853], [4.341, 5.944, 24.6], [3.661, 2.728, 20.836], [5.675, 1.619, 19.988], [5.639, 4.186, 24.226], [3.899, 0.568, 20.236], [7.109, 7.686, 22.841], [5.728, 3.493, 21.01], [1.858, 0.684, 22.834], [9.637, 0.686, 22.648], [9.597, 2.436, 24.603], [6.784, 9.436, 24.654], [1.855, 4.188, 22.829], [2.973, 9.434, 23.118], [4.342, 9.437, 24.591], [0.452, 0.75, 20.695], [5.571, 9.163, 18.183], [0.392, 0.684, 24.229], [9.636, 4.188, 22.649], [5.634, 7.685, 24.227], [1.242, 4.224, 18.957], [0.393, 4.185, 24.23], [2.437, 5.722, 12.545], [0.39, 7.683, 24.233], [9.294, 0.689, 19.654], [1.539, 5.931, 24.652], [9.647, 9.452, 17.275], [1.54, 2.438, 24.646], [0.614, 6.115, 20.833], [3.536, 5.712, 17.79], [7.346, 0.6, 20.44], [2.975, 5.936, 23.121], [8.225, 9.436, 23.13], [4.342, 2.437, 24.59], [7.366, 5.642, 19.285], [6.783, 2.436, 24.65], [7.666, 2.557, 21.104], [0.266, 9.084, 20.18], [8.227, 2.436, 23.129], [9.033, 8.957, 19.198], [2.974, 2.437, 23.116], [0.4, 2.622, 21.027], [5.398, 9.505, 20.345], [9.637, 7.683, 22.648], [8.645, 7.124, 18.269], [3.157, 4.322, 19.106], [7.479, 6.94, 16.325], [4.384, 7.684, 22.638], [4.631, 1.118, 15.634], [8.717, 10.282, 15.952], [9.035, 4.437, 18.866], [4.684, 3.567, 14.711], [4.27, 0.195, 18.241], [10.446, 0.248, 15.095], [5.925, 2.952, 17.11], [10.494, 5.335, 17.319], [7.942, 1.274, 16.403], [5.761, 9.382, 14.311], [7.788, 2.131, 12.017], [2.108, 9.249, 16.911], [6.176, 7.349, 18.928], [6.532, 1.829, 13.919], [2.771, 7.628, 17.261], [2.195, 6.677, 15.808], [7.077, 9.015, 16.472], [2.01, 0.901, 19.413], [2.476, 1.078, 17.078], [7.019, 5.199, 17.084], [4.15, 5.965, 14.66], [3.168, 3.096, 12.169], [8.34, 0.401, 10.81]]}, "structure_after_r2SCAN": {"cell_angstrom": [10.5, 10.5, 30.0], "elements": "O O O O Si Si O Si Si Si Si O O Si O O O O Si O O O Si O O O Si Si O Si Si Si Si O O O O Si O O O Si O Si O O O O Si O O O O O O Si Si O Si O O O O O Si O O O O Si O O Hf O O O O O O O O O O O O O O Hf O Hf O Hf O O Hf O O O O O Hf Hf O Hf O O O O O Hf O Hf Hf Hf O Hf O Hf O Hf O O O O O O Hf Hf Hf O Hf O O O Hf Hf Hf O O O O Hf Hf O O W O O O O Pm Pm O Pm Pm O O O W O O O Pm O Pm O O", "tags": "11100110101111110100100100100100010101110111101110000011010011101010010111211112112221122211221212112121222222211222121212121112221211212112111211111111111111111111111", "positions_angstrom": [[1.1, 3.963, 11.095], [0.457, 6.78, 13.152], [9.611, 4.409, 13.496], [1.158, 9.436, 7.423], [10.282, 9.322, 8.229], [7.638, 7.442, 11.713], [4.606, 1.106, 12.863], [3.871, 9.848, 6.737], [2.155, 4.081, 12.298], [7.702, 5.45, 6.689], [3.823, 0.159, 9.676], [4.46, 6.88, 11.071], [0.913, 6.463, 10.559], [9.597, 6.055, 13.671], [8.876, 8.246, 11.052], [10.578, 3.351, 15.816], [6.388, 6.367, 6.49], [4.464, 9.546, 10.737], [8.786, 3.986, 9.082], [4.925, 8.612, 6.567], [10.251, 4.633, 9.009], [4.45, 1.598, 9.059], [5.206, 7.167, 7.25], [2.063, 0.913, 13.306], [5.641, 7.363, 8.815], [8.546, 9.056, 5.649], [4.023, 8.297, 11.734], [4.771, 2.083, 7.546], [7.656, 3.997, 5.954], [1.01, 5.022, 9.839], [1.164, 9.407, 5.811], [3.706, 4.853, 8.146], [9.131, 0.048, 6.052], [4.862, 4.948, 9.346], [3.899, 6.18, 7.21], [8.222, 3.641, 10.503], [9.299, 10.493, 7.682], [10.612, 3.353, 14.256], [10.534, 9.95, 12.409], [6.582, 8.472, 12.29], [9.624, 7.906, 7.769], [3.159, 1.407, 12.193], [1.607, 3.732, 13.765], [0.5, 0.494, 13.519], [4.236, 8.141, 13.349], [0.422, 7.996, 5.403], [2.752, 0.801, 10.753], [6.942, 6.29, 10.769], [5.525, 6.302, 10.001], [3.931, 3.467, 7.314], [6.352, 2.299, 7.413], [4.395, 0.877, 6.502], [0.125, 0.099, 5.346], [2.744, 9.601, 5.553], [6.424, 6.674, 14.743], [5.242, 1.965, 14.153], [9.46, 7.758, 6.133], [2.358, 8.236, 11.74], [7.792, 2.586, 6.76], [8.871, 6.288, 5.913], [8.356, 9.792, 14.238], [10.2, 1.965, 13.408], [8.338, 6.522, 12.853], [8.246, 1.367, 5.77], [9.57, 9.709, 11.073], [8.867, 2.793, 7.971], [6.343, 5.291, 20.665], [2.251, 5.004, 8.844], [7.91, 5.144, 8.294], [1.562, 6.873, 11.973], [3.472, 9.816, 8.325], [10.565, 9.587, 9.788], [10.612, 4.083, 20.369], [9.436, 6.338, 15.268], [2.043, 9.077, 24.46], [8.898, 5.324, 20.806], [3.995, 7.729, 18.906], [7.774, 9.75, 18.534], [4.147, 2.64, 17.645], [7.285, 5.578, 24.463], [3.238, 9.115, 20.911], [1.682, 6.888, 18.197], [2.357, 7.326, 22.644], [10.1, 9.081, 24.411], [10.097, 5.586, 24.418], [4.932, 7.888, 16.477], [6.486, 3.595, 18.937], [6.138, 0.329, 24.032], [4.887, 3.836, 22.45], [8.729, 5.582, 22.941], [8.613, 8.97, 20.848], [5.344, 6.992, 20.395], [4.887, 0.329, 22.445], [7.613, 3.831, 22.648], [2.143, 7.31, 20.176], [7.612, 0.33, 22.647], [3.687, 5.796, 20.681], [4.843, 5.589, 24.408], [4.135, 2.366, 20.647], [6.184, 1.191, 19.978], [6.141, 3.83, 24.035], [4.375, 0.223, 20.07], [7.611, 7.33, 22.65], [6.232, 3.099, 20.821], [2.36, 0.329, 22.643], [10.14, 0.33, 22.457], [10.099, 2.08, 24.412], [7.286, 9.08, 24.463], [2.358, 3.832, 22.638], [3.475, 9.078, 22.927], [4.844, 9.081, 24.4], [0.983, 0.387, 20.506], [6.03, 8.855, 18.065], [0.895, 0.328, 24.038], [10.139, 3.832, 22.458], [6.137, 7.33, 24.036], [1.646, 3.966, 18.712], [0.895, 3.829, 24.039], [2.645, 5.639, 12.43], [0.893, 7.327, 24.042], [9.831, 0.333, 19.443], [2.042, 5.575, 24.462], [9.972, 9.163, 17.064], [2.042, 2.082, 24.454], [1.074, 5.758, 20.646], [3.986, 5.455, 17.727], [7.933, 0.286, 20.274], [3.478, 5.58, 22.93], [8.727, 9.08, 22.939], [4.845, 2.081, 24.399], [7.828, 5.254, 19.102], [7.286, 2.08, 24.459], [8.232, 2.236, 20.913], [0.729, 8.735, 20.008], [8.73, 2.08, 22.938], [9.518, 8.603, 18.992], [3.476, 2.082, 22.925], [0.892, 2.263, 20.807], [5.815, 9.068, 20.163], [10.14, 7.327, 22.457], [9.094, 6.761, 18.082], [3.548, 4.014, 18.937], [7.678, 6.64, 16.236], [4.887, 7.328, 22.447], [4.973, 0.941, 15.416], [8.966, 10.123, 15.88], [9.489, 4.114, 18.664], [4.787, 3.478, 14.585], [4.804, -0.074, 18.072], [10.712, 0.105, 15.071], [6.312, 2.771, 16.823], [10.822, 5.169, 17.201], [8.195, 1.099, 16.443], [6.032, 9.112, 14.337], [8.194, 2.252, 12.143], [2.562, 8.967, 16.753], [6.612, 6.96, 18.642], [6.823, 2.032, 13.899], [3.212, 7.337, 17.112], [2.659, 6.358, 15.661], [7.41, 8.783, 16.312], [2.505, 0.568, 19.192], [3.043, 0.758, 16.937], [7.374, 4.835, 16.869], [4.411, 5.813, 14.327], [3.314, 3.026, 12.007], [8.571, 0.442, 11.044]]}, "notes_on_the_results": {"known_limit": "Where our DFT code holds a lanthanide's 4f shell in the core, it uses pslibrary's PAW files with an added f projector. That projector was set by agreement with VASP, so a repeat in VASP isn't wholly independent. "}, "run_times": ["melt and quench of 2 cells with the learned potential PET-MAD, 64 runs (167 atoms): 3,200 to 5,192 s each on 4 vCPUs (AMD EPYC, Intel Xeon).", "r²SCAN relaxation in our DFT code, 128 runs (167 atoms): 168 to 844 s each on 16 vCPUs (AMD EPYC, Intel Xeon).", "HSE06 single point in our DFT code, 4 runs (167 atoms): 476 to 1,114 s each on 16 vCPUs (AMD EPYC, Intel Xeon)."]}